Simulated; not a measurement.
{"formula": "ScNiRhGe3", "space_group": "I4/mmm", "property": "Bader charges", "method": {"name": "r²SCAN, with Bader's analysis of the density", "program": "our DFT code", "known_error": "In our tests on over 100 crystals, our DFT code's and VASP's mean charges of an element differed by 0.01 e in the median, and by about 0.3 e at most, in perchlorates, where our DFT code's match a calculation with all the electrons."}, "notes": ["A Bader charge is not an oxidation state: in a salt it's usually smaller, and in an alloy it also counts how the atoms share the space.", "Our own script averages the atoms' charges, and gives any maximum of the density on a bond between two like atoms of a non-metal or metalloid to those atoms.", "Electrons between the atoms, as in an electride, count as an atom's unless the density has a maximum there."], "values": {"mean_charges_e": {"Sc": 1.64, "Ni": -0.64, "Rh": -0.71, "Ge": -0.1}, "mean_basin_volumes_Å3": {"Sc": 11.7, "Ni": 14.6, "Rh": 18.3, "Ge": 17.5}}, "structure": {"cell": {"a": 4.022, "c": 24.012}, "sites": [["Sc", "4e", 0, 0, 0.1488], ["Ni", "4e", 0, 0, 0.4019], ["Rh", "4d", 0, 0.5, 0.25], ["Ge", "4e", 0, 0, 0.3078], ["Ge", "8g", 0, 0.5, 0.0518]], "relaxed_in": "r²SCAN", "starting_structure": "a calculated one, made by putting other elements into a structure from the Materials Project or the Crystallography Open Database and relaxing it with the learned potential PET-OMat"}, "ground_state": {"method": "r²SCAN", "program": "our DFT code", "energy_above_hull_meV_per_atom": 33, "magnetic_order": "none"}, "run_times": {"this_property": ["Our DFT code, r²SCAN single point with Bader charges (12 atoms, 576 k-points): 75 s on 4 vCPUs (Intel Xeon)."]}}